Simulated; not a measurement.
{"fragment": "chd", "formula": "C6H8", "abbreviations": {"chd": "1,3-cyclohexadiene, C6H8"}, "face": "W(110)", "about": "Part of a network of reactions for the thermal atomic layer deposition of W on itself. The slab was cut from the crystal at rev-vdW-DF2's lattice (a = 3.172 Å), and is 6.7 Å thick, with its lowest 50% of atoms held. In rev-vdW-DF2's tests of this slab with Cl, CO and an adatom, a finer k-mesh than the energies' moved an energy of adsorption by up to 0.04 eV (2.1%), a wider cell (where the site was the same) by 0.010 eV (0.5%), and more held layers by 0.02 eV (0.8%), where the percentages are of those energies' mean size.", "method": "Plane-wave PAW DFT. rev-vdW-DF2 made the structures and vibrations, from starts that learned potentials proposed, and r²SCAN+rVV10, optB88-vdW and RPBE are single points on those structures. optB88-vdW is close kin to rev-vdW-DF2, so their agreement shows little, and RPBE has no dispersion, so it binds large fragments too weakly. A star marks what is adsorbed. Each fragment is alone in its cell on a clean face, where a film that grows is crowded and rough. Energies are electronic, with no zero-point energy unless they say so. The slab is W64, with its lowest 32 atoms held, in a cell of 1.14 nm² by 25 Å, with a dipole correction. Its k-mesh is 3×3 for structures and 3×3 for energies, which are extrapolated from a Gaussian smearing of 0.2 eV. Each energy had a search for lower electronic states. rev-vdW-DF2's also tested for a magnet, and the other methods have spin only where it found one. Free molecules and solids were relaxed in rev-vdW-DF2 too, in cells and meshes of their own, and each method has one cutoff for them and the slab. Atoms count as bonded within 1.22 times the sum of their covalent radii plus 0.1 Å, and hollows of different stacking aren't told apart. Wavenumbers are with the slab held still, so by the reduced mass the stretch of a bond to one of its atoms is too low, by up to about half where that atom is much the lighter.", "search": "The learned potential PET-MAD relaxed 112 starts, which were made by docking it at random sites. It then tried 96 changes to the lowest. Another learned potential relaxed 144 more starts. DFT relaxed 5 of the proposed structures.", "known_errors": ["Against 9 binding energies of H, O and small molecules on Ru, Rh and Ir, derived from measurements, the mean absolute error was 0.33 eV (29% of the mean size) in rev-vdW-DF2, 0.49 (43%) in r²SCAN+rVV10, 0.33 (29%) in optB88-vdW and 0.29 (25%) in RPBE. In rev-vdW-DF2, all of them were too strong. RPBE's error is mostly that of NH₃ and two alkanes, which it binds too weakly or not at all. In rev-vdW-DF2, 7 differences between them of over 0.2 eV (0.61 on average) were 25% off, and 100% had the right sign. So rev-vdW-DF2 missed our pass mark (0.2 eV and 25%, with differences under 50% off and 85% right in sign). Trends between faces are barely tested. No measured case had a halogen, a precursor or a large ligand, or was on Mo or a compound.", "A random 75 early fragments were searched again, about three times as hard and from another seed. In rev-vdW-DF2 that found a state over 0.1 eV lower (3% of a mean formation energy) in 6 of them, by at most 0.8 eV. The larger ones among them had had about 50 to 65 starts on PET-MAD, where later ones have 112."], "first_starts_that_became_something_else_on_PET-MAD": {"cyclo[CCHCH2CH2CHCH]* + H*": 15, "cyclo[CCH2CH2CHCHCH]* + H*": 8, "cyclo[CCCH2CH2CHCH]* + 2 H*": 1}, "adsorption_energy_eV": {"reaction": "chd(g) → chd*", "rev-vdW-DF2": -2.73, "r²SCAN+rVV10": -3.2, "optB88-vdW": -2.49, "RPBE": -1.13, "range": "2.07 eV, 87% of their mean size (0.71 eV without RPBE)", "signs": "agree"}, "formation_energy_eV": {"reaction": "6 CH4(g) → chd* + 8 H2(g)", "rev-vdW-DF2": 3.82, "r²SCAN+rVV10": 4.2, "optB88-vdW": 4.02, "RPBE": 6.13, "range": "2.31 eV, 51% of their mean size (0.38 eV without RPBE)", "signs": "agree"}, "desorption": {"about": "Whole, by detailed balance with an ideal gas, assuming that every collision sticks with no barrier, on 15 sites a nm². It may react sooner. The adsorbate's atoms vibrate harmonically on a rigid slab, with imaginary modes and those under 50 cm⁻¹ raised to that, which understates the entropy of what is loosely bound.", "°C": [200, 300, 400], "rev-vdW-DF2_zero_point_change_on_adsorbing_eV": -0.08, "free_energy_of_adsorption_at_10_Pa_eV": {"rev-vdW-DF2": [-1.42, -1.13, -0.84], "r²SCAN+rVV10": [-1.89, -1.6, -1.31], "optB88-vdW": [-1.17, -0.88, -0.6], "RPBE": [0.18, 0.47, 0.76]}, "log10_rate_constant_per_s": {"rev-vdW-DF2": [-11.1, -6.0, -2.4], "r²SCAN+rVV10": [-16.1, -10.1, -5.9], "optB88-vdW": [-8.5, -3.9, -0.6], "RPBE": [5.9, 8.1, 9.5], "range": [22.0, 18.2, 15.4], "range_without_RPBE": [7.6, 6.2, 5.3]}}, "in_rev-vdW-DF2": {"bonded": "C to 2 W; C to 1 W (×3); C to 3 W; H to 1 W", "bonds_to_the_slab_Å": {"C1–W(s)": [2.41, 2.55], "C3–W(s)": [2.14], "C5–W(s)": [2.43, 2.52, 2.56], "C7–W(s)": [2.52], "H8–W(s)": [1.95], "C13–W(s)": [2.2]}, "own_bonds_Å": {"C1–C3": 1.46, "C3–C5": 1.49, "C5–C7": 1.54, "C7–H8": 1.17, "C7–C10": 1.53, "C1–C13": 1.49, "C10–C13": 1.52}, "bader_charge_e": -1.04, "bader_charges_e": {"C1": -0.27, "C3": -0.23, "C5": -0.36, "C7": -0.05, "C10": 0.07, "C13": -0.25}, "work_function_eV": {"clean": 5.02, "with_it": 4.18}, "d_band_centre_of_the_bonded_atoms_when_clean_eV": 0.0, "largest_move_of_a_slab_atom_Å": 0.16, "wavenumbers_cm-1": "90 130 177 205 248 297 351 446 487 506 588 675 704 754 795 816 861 892 950 979 1013 1032 1067 1092 1131 1181 1197 1205 1249 1270 1285 1311 1419 1608 2215 2628 2829 2884 2951 2960 2991 3055", "poses_and_their_eV_above_it_on_the_structures_mesh": [["C to 2 W; C to 1 W (×3); C to 3 W; H to 1 W", 0.0], ["C to 2 W (×2); C to 1 W (×2); H to 1 W (×2); C to 3 W", 0.09], ["C to 3 W; C to 1 W (×3); C to 2 W; H to 1 W", 0.09], ["C to 2 W (×2); C to 1 W (×3); H to 1 W", 0.11], ["C to 1 W; C to 2 W (×3); H to 1 W", 0.27]], "structure_Å": "C1 0.00 0.00 2.05; H2 -0.93 -0.52 2.35; C3 1.24 -0.77 2.16; H4 1.28 -1.67 2.77; C5 2.49 -0.01 1.88; H6 3.38 -0.65 2.17; C7 2.59 1.38 2.54; H8 2.92 2.29 1.91; H9 3.43 1.37 3.26; C10 1.27 1.83 3.19; H11 1.30 2.92 3.35; H12 1.18 1.34 4.18; C13 0.07 1.46 2.33; H14 -0.87 1.85 2.75; W(s) 0.96 -0.91 0.04; W(s) 0.00 1.70 0.15; W(s) 3.77 -0.92 0.02; W(s) 2.82 1.69 0.05"}, "run_times": ["a search for a fragment's poses with the learned potential PET-MAD (78 atoms): 296 s on 16 vCPUs (Intel Xeon).", "relaxations with a learned potential, and not DFT (78 atoms): 18 s on one shared H100.", "rev-vdW-DF2 relaxation of a slab, 6 runs (64 to 78 atoms): 78 to 688 s each on 16 vCPUs (AMD EPYC, Intel Xeon).", "rev-vdW-DF2 single point on a slab, with a search for lower electronic states, 4 runs (64 to 78 atoms): 122 to 339 s each on 16 vCPUs (AMD EPYC, Intel Xeon).", "r²SCAN+rVV10 single point on a slab, with a search for lower electronic states, 2 runs (64 to 78 atoms): 151 to 266 s each on 16 vCPUs (AMD EPYC, Intel Xeon).", "optB88-vdW single point on a slab, with a search for lower electronic states, 2 runs (64 to 78 atoms): 45 to 56 s each on 16 vCPUs (AMD EPYC).", "RPBE single point on a slab, with a search for lower electronic states, 2 runs (64 to 78 atoms): 29 to 78 s each on 16 vCPUs (AMD EPYC).", "rev-vdW-DF2 force constants of an adsorbate by finite differences in the DFT code, 3 runs (78 atoms): 840 to 1,558 s each on 16 vCPUs (AMD EPYC, Intel Xeon)."]}